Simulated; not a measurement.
{"material": "amorphous SiO₂/largely crystalline HfO₂ with an oxide layer of 75% Dy and 25% Cs", "family": "dipole layers between amorphous silica and largely crystalline hafnia", "design": {"dopant": "Dy", "codopant": "Cs", "share": 25}, "added_cations_1e14_per_cm2": {"Cs": 1.81, "Dy": 5.44}, "method": "Learned potentials made this structure. NEP89 quenched the two films, and PET-MAD relaxed them, and then, with every mass set to 25 u, melted the middle of the stack at 5000 K, held it at 3200 K for 4.5 ps, cooled it to 1400 K in 9 ps and then to 100 K, and relaxed it. r²SCAN in our DFT code at 500 eV (PAW, Γ point, dipole correction) then relaxed it for up to 12 steps, towards 0.12 eV/Å. Atoms tagged 0 stayed where the potentials put them, and those tagged 2 moved as one body. The undoped stacks' and crystalline oxides' values were calculated beforehand in our DFT code, with the same PAW files. A threshold shift is the vacuum step of a blank, which is the same stack with a layer of HfO₂, less this stack's. The learned potential is poor for open 4f shells, so it melted Y in place of Dy, and only the DFT relaxation tells the two apart. There Dy is trivalent, with its 4f electrons held in the core, so their levels are left out of the gap.", "check_against_measurements": "This method missed its check: for six elements, differences between mean shifts were 0.32 V off, where 0.25 was allowed and predicting no change gives 0.44. That supports a large change's direction, and not its size. The other quantities are unchecked. No measured shift was compared for Cs. Measured with Dy alone, in other stacks: about −0.25 V from a 1 nm cap, of which an unknown share reached the interface (Van Elshocht et al., Journal of Vacuum Science and Technology B 27, 209, 2009).", "limits": "There is no silicon channel, gate metal or fixed charge, and the layer was put at the interface by hand. The potentials have no explicit long-range electrostatics. PET-MAD's energies favour large dipoles more than r²SCAN's do, so it probably exaggerates differences between layers. The slab's free faces can set its gap. The melt's height is fixed by an assumed volume for each oxide, which the added thickness mostly repeats.", "note": "This is one small glass. Its step scatters from glass to glass by 0.6 to 1.2 V, depending on the layer, so only the mean of many is a prediction. A state's shares are as our DFT code divides it among the atoms, and another division would give other shares.", "caution": "Some of these results are doubtful; see the notes after them.", "zero_of_the_shifts": "The blank only adds HfO₂ to HfO₂, which should shift nothing, yet its vacuum step lies 0.26 ± 0.05 V from that of the stack with no layer, for an unknown cause. So the zero of these shifts is unsure by about that much, and those from the blank were mostly more negative than the measured ones.", "threshold_shift_of_all_cells_V": {"mean": -0.76, "standard_error": 0.079, "cells": 125, "mean_from_the_stack_with_no_layer": -0.489}, "r2SCAN": {"vacuum_step_hafnia_less_silica_eV": -0.757, "slab_gap_eV": 4.08, "highest_filled_state_shares": {"O": 0.95, "Si": 0.0, "Hf": 0.04, "Dy": 0.0, "Cs": 0.0}, "lowest_empty_state_shares": {"O": 0.39, "Si": 0.0, "Hf": 0.61, "Dy": 0.0, "Cs": 0.0}, "threshold_shift_V": -0.743, "largest_force_left_eV_per_angstrom": 0.087, "dopants": {"Cs": {"effective_coordination_number": 8.98, "oxygen_bond_angstrom": 3.194, "share_of_its_oxygens_on_Si": 0.55, "share_of_its_oxygens_on_Hf": 0.6}, "Dy": {"effective_coordination_number": 5.46, "oxygen_bond_angstrom": 2.285, "share_of_its_oxygens_on_Si": 0.45, "share_of_its_oxygens_on_Hf": 0.69}}, "Si_O_Si_bridges": 42, "oxygens_on_one_Si": 12, "O_O_bonds": 0}, "structure_from_the_learned_potentials": {"cell_angstrom": [10.5, 10.5, 30.0], "elements": "O Si O O O O Si O O O Si O O O Si O O Si O Si O Si O O O Si O Si Si O Si Si O O O O Si O O O O O Si O O O O O Si Si Si Si O O O O O O O O Si O O Si Si Si O O Si O Si O O Hf O Hf Hf Hf Hf O Hf O Hf Hf O O Hf O Hf O Hf O Hf O O Hf O O O Hf O Hf O O O O O O O O O O Hf O O O O O O O O O O O Hf Hf Hf O Hf O O Hf O O O O Hf O Hf O Hf O O O O Dy Cs Dy O O Dy Dy O O O Cs Dy Dy O O O O", "tags": "010100001001101001000101011101000010001111011110110101011011111010010011112211221221121212112222111112212221122121222111122212211112121112222121111111111111111111", "positions_angstrom": [[2.121, 7.28, 5.486], [6.685, 9.207, 10.002], [10.264, 1.556, 8.221], [6.749, 5.148, 14.269], [2.691, 8.242, 7.975], [8.355, 8.876, 7.041], [4.831, 10.38, 6.37], [0.05, 10.174, 6.26], [4.612, 1.626, 12.155], [6.27, 8.581, 8.608], [0.687, 0.964, 6.997], [1.491, 7.398, 10.154], [1.466, 2.941, 10.211], [10.127, 7.461, 5.857], [0.7, 6.706, 11.387], [0.096, 8.623, 8.273], [5.405, 4.219, 6.636], [5.402, 4.624, 10.289], [1.073, 3.748, 7.826], [0.381, 2.865, 8.98], [3.674, 9.359, 5.791], [8.222, 3.214, 10.758], [3.021, 3.514, 5.963], [8.206, 9.718, 10.206], [0.8, 4.905, 5.502], [5.295, 4.948, 13.506], [5.974, 7.944, 13.825], [3.751, 2.305, 13.358], [0.868, 6.426, 6.07], [5.674, 5.263, 11.865], [1.425, 3.586, 6.251], [3.498, 0.993, 8.592], [4.831, 1.484, 5.896], [4.603, 10.494, 7.962], [6.072, 9.687, 18.603], [6.742, 6.724, 6.879], [9.913, 8.779, 6.811], [4.023, 2.496, 8.194], [3.313, 0.628, 10.158], [1.544, 5.288, 11.612], [8.354, 1.627, 11.3], [9.623, 5.491, 14.269], [6.857, 8.356, 7.123], [3.836, 4.159, 10.501], [0.838, 7.652, 12.776], [8.403, 4.146, 12.03], [4.504, 9.571, 12.267], [1.055, 6.288, 7.688], [10.301, 8.875, 13.408], [5.992, 8.941, 12.612], [1.317, 7.613, 8.578], [8.375, 0.033, 11.617], [0.813, 2.128, 5.848], [9.773, 9.987, 12.282], [2.126, 0.716, 7.74], [3.148, 1.354, 14.488], [6.683, 3.587, 10.125], [6.137, 9.443, 6.127], [4.691, 9.645, 16.224], [6.435, 8.114, 11.224], [4.514, 0.334, 11.228], [9.454, 3.404, 9.671], [2.555, 3.158, 12.594], [5.452, 5.758, 7.249], [6.14, 9.58, 16.949], [3.242, 7.932, 6.458], [4.287, 6.706, 6.642], [5.809, 0.049, 10.3], [4.372, 2.923, 6.651], [5.309, 5.519, 8.856], [2.366, 3.928, 11.17], [7.154, 10.128, 12.658], [4.278, 4.698, 20.89], [8.049, 5.632, 19.072], [2.612, 3.408, 22.493], [4.363, 4.822, 22.979], [4.711, 7.484, 15.488], [9.884, 3.174, 20.41], [4.362, 10.07, 22.992], [6.117, 5.934, 22.698], [6.04, 8.784, 20.424], [9.611, 3.405, 22.497], [0.862, 4.82, 22.979], [2.794, 8.802, 20.192], [4.516, 6.416, 17.129], [2.612, 0.682, 22.696], [7.895, 0.475, 18.761], [4.361, 8.696, 24.464], [0.119, 2.826, 17.147], [7.859, 3.447, 24.451], [0.85, 0.526, 18.992], [7.814, 9.991, 20.705], [9.613, 2.154, 24.081], [2.612, 8.656, 22.509], [4.359, 3.45, 24.45], [0.864, 10.068, 22.992], [9.034, 8.102, 14.062], [2.352, 7.124, 19.232], [4.29, 2.257, 20.052], [8.335, 4.778, 15.508], [0.915, 9.606, 20.682], [7.864, 4.82, 22.982], [0.862, 6.254, 24.51], [6.973, 2.062, 19.376], [4.363, 1.011, 24.509], [6.11, 3.41, 22.495], [6.11, 8.658, 22.509], [0.899, 1.816, 20.748], [8.008, 4.367, 20.765], [0.863, 1.01, 24.511], [0.865, 3.449, 24.449], [0.736, 0.896, 16.815], [2.613, 7.401, 24.088], [0.844, 4.496, 20.801], [7.868, 6.254, 24.512], [9.612, 0.677, 22.701], [6.115, 0.683, 22.698], [0.351, 7.16, 16.565], [9.737, 4.164, 18.586], [6.728, 8.161, 16.451], [1.646, 2.412, 18.554], [9.614, 5.932, 22.694], [9.611, 8.654, 22.507], [4.363, 6.255, 24.508], [4.202, 5.933, 19.033], [7.861, 10.068, 22.994], [6.113, 2.158, 24.079], [6.058, 4.841, 18.952], [2.572, 3.206, 20.284], [2.811, 4.565, 18.752], [7.34, 0.187, 16.793], [2.614, 2.159, 24.078], [4.379, 9.921, 20.91], [2.611, 5.934, 22.694], [4.564, 7.497, 20.236], [2.47, 9.919, 18.524], [5.893, 3.369, 20.383], [7.863, 1.009, 24.514], [9.614, 7.4, 24.088], [0.863, 8.696, 24.464], [6.114, 7.403, 24.09], [7.396, 7.327, 19.949], [7.858, 8.694, 24.466], [2.807, 7.956, 15.297], [9.644, 6.575, 11.15], [1.291, 6.271, 14.929], [10.469, 2.171, 13.554], [9.022, 8.287, 16.38], [9.789, 6.602, 19.393], [8.232, 6.005, 17.037], [9.476, 8.426, 20.313], [8.138, 6.215, 12.597], [4.191, 5.907, 14.177], [8.931, 3.008, 16.018], [9.525, 9.585, 18.421], [4.558, 2.647, 16.957], [0.932, 5.779, 18.287], [2.358, 10.103, 15.834], [4.836, 3.424, 13.862], [9.555, 1.675, 18.888], [0.601, 9.634, 14.56], [1.034, 4.408, 16.316]]}, "structure_after_r2SCAN": {"cell_angstrom": [10.5, 10.5, 30.0], "elements": "O Si O O O O Si O O O Si O O O Si O O Si O Si O Si O O O Si O Si Si O Si Si O O O O Si O O O O O Si O O O O O Si Si Si Si O O O O O O O O Si O O Si Si Si O O Si O Si O O Hf O Hf Hf Hf Hf O Hf O Hf Hf O O Hf O Hf O Hf O Hf O O Hf O O O Hf O Hf O O O O O O O O O O Hf O O O O O O O O O O O Hf Hf Hf O Hf O O Hf O O O O Hf O Hf O Hf O O O O Dy Cs Dy O O Dy Dy O O O Cs Dy Dy O O O O", "tags": "010100001001101001000101011101000010001111011110110101011011111010010011112211221221121212112222111112212221122121222111122212211112121112222121111111111111111111", "positions_angstrom": [[2.121, 7.28, 5.486], [6.799, 9.317, 9.9], [10.264, 1.556, 8.221], [6.819, 5.267, 14.14], [2.691, 8.242, 7.975], [8.355, 8.876, 7.041], [4.831, 10.38, 6.37], [0.05, 10.174, 6.26], [4.745, 1.723, 12.046], [6.27, 8.581, 8.608], [0.687, 0.964, 6.997], [1.606, 7.402, 10.122], [1.469, 2.939, 10.204], [10.127, 7.461, 5.857], [0.761, 6.728, 11.318], [0.096, 8.623, 8.273], [5.405, 4.219, 6.636], [5.42, 4.628, 10.254], [1.073, 3.748, 7.826], [0.381, 2.865, 8.98], [3.674, 9.359, 5.791], [8.245, 3.3, 10.69], [3.021, 3.514, 5.963], [8.313, 9.859, 10.03], [0.8, 4.905, 5.502], [5.364, 5.07, 13.392], [6.236, 7.908, 13.582], [3.868, 2.391, 13.243], [0.868, 6.426, 6.07], [5.707, 5.344, 11.754], [1.425, 3.586, 6.251], [3.498, 0.993, 8.592], [4.831, 1.484, 5.896], [4.603, 10.494, 7.962], [6.39, 9.985, 18.188], [6.742, 6.724, 6.879], [9.913, 8.779, 6.811], [4.023, 2.496, 8.194], [3.364, 0.626, 10.162], [1.58, 5.306, 11.582], [8.462, 1.723, 11.208], [9.757, 5.65, 14.007], [6.857, 8.356, 7.123], [3.852, 4.163, 10.449], [0.96, 7.738, 12.641], [8.408, 4.259, 11.933], [4.698, 9.642, 12.215], [1.055, 6.288, 7.688], [10.396, 8.953, 13.207], [6.203, 9.024, 12.48], [1.317, 7.613, 8.578], [8.534, 0.131, 11.461], [0.813, 2.128, 5.848], [9.961, 10.087, 12.065], [2.126, 0.716, 7.74], [3.307, 1.407, 14.35], [6.693, 3.588, 10.061], [6.137, 9.443, 6.127], [4.978, 9.842, 15.859], [6.637, 8.207, 11.104], [4.633, 0.398, 11.171], [9.472, 3.486, 9.594], [2.615, 3.18, 12.53], [5.452, 5.758, 7.249], [6.459, 9.842, 16.538], [3.242, 7.932, 6.458], [4.287, 6.706, 6.642], [5.906, 0.142, 10.209], [4.372, 2.923, 6.651], [5.309, 5.519, 8.856], [2.392, 3.947, 11.121], [7.338, 10.219, 12.525], [4.632, 4.99, 20.494], [8.364, 5.936, 18.71], [2.951, 3.723, 22.077], [4.701, 5.137, 22.563], [4.952, 7.713, 15.228], [10.219, 3.465, 20.028], [4.701, 10.384, 22.576], [6.455, 6.249, 22.282], [6.367, 9.105, 20.009], [9.95, 3.72, 22.081], [1.201, 5.135, 22.563], [3.123, 9.077, 19.805], [4.86, 6.661, 16.828], [2.951, 0.997, 22.28], [8.212, 0.767, 18.313], [4.7, 9.011, 24.048], [0.431, 3.092, 16.791], [8.197, 3.762, 24.035], [1.155, 0.811, 18.628], [8.137, 10.306, 20.281], [9.952, 2.469, 23.664], [2.95, 8.971, 22.093], [4.697, 3.765, 24.033], [1.202, 10.383, 22.576], [9.075, 8.199, 13.726], [2.676, 7.385, 18.896], [4.621, 2.539, 19.695], [8.506, 4.966, 15.258], [1.242, 9.905, 20.28], [8.203, 5.135, 22.566], [1.2, 6.569, 24.093], [7.283, 2.353, 18.919], [4.702, 1.326, 24.093], [6.448, 3.725, 22.079], [6.448, 8.972, 22.093], [1.239, 2.111, 20.381], [8.336, 4.641, 20.372], [1.202, 1.325, 24.094], [1.204, 3.764, 24.033], [0.969, 1.144, 16.483], [2.951, 7.716, 23.672], [1.187, 4.795, 20.384], [8.206, 6.569, 24.096], [9.951, 0.992, 22.285], [6.453, 0.998, 22.282], [0.68, 7.326, 16.246], [10.072, 4.431, 18.21], [7.061, 8.424, 16.095], [1.973, 2.67, 18.177], [9.952, 6.247, 22.278], [9.949, 8.969, 22.091], [4.701, 6.57, 24.092], [4.527, 6.193, 18.716], [8.2, 10.383, 22.578], [6.451, 2.473, 23.663], [6.39, 5.106, 18.564], [2.9, 3.479, 19.896], [3.147, 4.829, 18.37], [7.599, 0.505, 16.355], [2.952, 2.474, 23.662], [4.697, 10.228, 20.485], [2.95, 6.249, 22.277], [4.896, 7.806, 19.854], [2.746, 10.154, 18.08], [6.242, 3.639, 19.979], [8.201, 1.324, 24.098], [9.953, 7.715, 23.672], [1.201, 9.01, 24.048], [6.453, 7.718, 23.674], [7.714, 7.64, 19.535], [8.196, 9.009, 24.049], [3.046, 8.164, 15.019], [9.722, 6.656, 11.002], [1.649, 6.409, 14.615], [10.533, 2.225, 13.409], [9.385, 8.496, 16.039], [10.111, 6.86, 19.066], [8.552, 6.28, 16.706], [9.791, 8.723, 19.906], [8.174, 6.386, 12.435], [4.248, 6.053, 13.999], [9.174, 3.232, 15.784], [9.818, 9.847, 18.005], [4.849, 2.724, 16.698], [1.255, 6.022, 17.96], [2.546, 10.223, 15.654], [4.904, 3.548, 13.742], [9.871, 1.94, 18.566], [0.583, 9.648, 14.478], [1.384, 4.615, 15.95]]}, "notes_on_the_results": {"known_limit": "Where our DFT code holds a lanthanide's 4f shell in the core, it uses pslibrary's PAW files with an added f projector. That projector was set by agreement with VASP, so a repeat in VASP isn't wholly independent. "}, "run_times": ["melt and quench of 2 cells with the learned potential PET-MAD, 64 runs (162 atoms): 1,912 to 5,877 s each on 4 vCPUs (AMD EPYC, Intel Xeon).", "r²SCAN relaxation in our DFT code, 126 runs (162 atoms): 134 to 1,678 s each on 16 vCPUs (AMD EPYC, Intel Xeon).", "HSE06 single point in our DFT code, 4 runs (162 atoms): 499 to 772 s each on 16 vCPUs (AMD EPYC)."]}